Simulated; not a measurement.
{"formula": "La2SnI8", "space_group": "C2/m", "property": "relaxed structure and formation energy", "method": {"name": "r²SCAN+rVV10", "program": "our DFT code", "known_error": "On layered crystals in our tests, it missed measured formation enthalpies by 0.08 eV per atom and volumes by 1.9% on average. Its competing phases and elements may have used any of our builds. Put on one zero, their energies agreed within 0.13 meV per atom in nine of ten, but about one magnetic run in fifty ended in another state."}, "notes": ["A learned potential took the relaxation's first steps, and DFT finished it. No distortion of lower symmetry was looked for, except any that an order of spins or orbitals brings, so the crystal may be unstable against one.", "The values with spin–orbit coupling rest on a further run, with no atom moved. All the others leave it out. In our tests on six compounds, our DFT code and VASP differed by 0.01 eV per atom on average in the coupling's effect on the formation energy.", "The hull is built from a list of measured and predicted phases of these elements, in the same method. Most of those were relaxed by a learned potential and then loosely by DFT, which in a few left the potential's cell as it was.", "A label such as I1 counts that element's sites, in the structure's order.", "Our list of phases has no other structure of this formula, so none was compared.", "The gap of a halide in r²SCAN+rVV10 is typically 25 to 35% too narrow, by our tests.", "With spin–orbit coupling a gap in r²SCAN+rVV10 is usually too narrow, so it needn't be nearer the real one than the gap without."], "structure": {"cell": {"a": 23.731, "b": 4.453, "c": 8.511, "beta": 93.34}, "sites": [["La", "4i", 0.3417, 0, 0.6743], ["Sn", "2a", 0, 0, 0], ["I", "4i", 0.1092, 0, 0.5454], ["I", "4i", 0.1343, 0, 0.034], ["I", "4i", 0.2613, 0, 0.312], ["I", "4i", 0.4851, 0, 0.7404]], "relaxed_in": "r²SCAN+rVV10", "before_relaxation": {"source": "a calculated one from the Alexandria database", "space_group": "C2/m", "cell": {"a": 24.871, "b": 4.481, "c": 9.256, "beta": 98.75}, "sites": [["La", "4i", 0.3429, 0, 0.6661], ["Sn", "2a", 0, 0, 0], ["I", "4i", 0.1138, 0, 0.5322], ["I", "4i", 0.1303, 0, 0.0603], ["I", "4i", 0.256, 0, 0.3292], ["I", "4i", 0.4829, 0, 0.7521]]}}, "values": {"formation_energy_eV_per_atom": -1.407, "energy_above_hull_meV_per_atom": 25, "cohesive_energy_eV_per_atom": 3.55, "band_gap_eV": 1.99, "gap_is_direct": false, "least_direct_gap_eV": 2.06, "density_g_per_cm3": 5.22, "volume_Å3_per_atom": 40.81, "magnetic_order": "none", "formation_energy_with_spin_orbit_eV_per_atom": -1.389, "band_gap_with_spin_orbit_eV": 1.89, "least_direct_gap_with_spin_orbit_eV": 1.98, "dimensions_of_bonding": 2, "is_polar": false, "nearest_neighbours_Å": {"Sn–I": 3.14, "La–I": 3.17}, "neighbours": {"La": "8 I at 3.17 to 3.53 Å", "Sn": "6 I (4 at 3.14 and 2 at 3.18 Å) [SnI₆ octahedron, angles 82 to 98°]", "I1": "2 La at 3.17 Å (89° apart)", "I2": "1 Sn at 3.18 Å and 2 La at 3.36 Å", "I3": "3 La (2 at 3.31 and 1 at 3.53 Å)", "I4": "2 Sn at 3.14 Å and 1 La at 3.42 Å"}, "lowest_mixture_of_other_formulas": [{"formula": "LaI3", "space_group": "Cmcm", "share_of_atoms": 0.727, "formation_energy_eV_per_atom": -1.773, "structure_is_from": "the Materials Project"}, {"formula": "SnI2", "space_group": "P3m1", "share_of_atoms": 0.273, "formation_energy_eV_per_atom": -0.523, "structure_is_by_analogy": true}], "energy_above_that_mixture_meV_per_atom": 25}, "notes_on_the_results": {"notes": ["Through its 8 I, La shares faces with 2 La, and edges with 2 La and 2 Sn. Through its 6 I, Sn shares edges with 4 La and 2 Sn.", "The strongest bonds, judged by their lengths, form layers, and the shortest contact between those is I–I at 4.12 Å.", "The formation energy is relative to double hcp La, grey Sn and solid I₂.", "No moments survive from a start with parallel spins.", "The band gap is indirect, from the zone-boundary point k = (0, 0, 0.5) to Γ. The least direct gap lies at the zone-boundary point k = (1, 0, 0). Here k is in the reciprocal axes of the conventional cell."]}, "run_times": {"relaxation_and_ground_state": ["The learned potential PET-MAD, first guess at the structure, which DFT may not use (11 atoms): 12 s on 4 vCPUs (Intel Xeon).", "Our DFT code, r²SCAN+rVV10 single point, 2 runs (11 atoms, 25 k-points): 14 s and 17 s (spin-polarised) on 4 vCPUs (Intel Xeon).", "Our DFT code, r²SCAN+rVV10 relaxation (11 atoms, 25 k-points, 7 steps): 18 s on 4 vCPUs (Intel Xeon 6975P-C).", "Our DFT code, r²SCAN+rVV10 relaxation (11 atoms, 135 k-points, 2 steps): 3 s on one H100 GPU.", "Our DFT code, r²SCAN+rVV10 single point with band energies, 2 runs (11 atoms, 25 k-points): 38 s (bands at 38 k-points) and 64 s (bands at 75 k-points) on 4 vCPUs (Intel Xeon).", "Our DFT code, r²SCAN+rVV10+SOC single point with band energies (11 atoms, 25 k-points, bands at 11 k-points): 83 s on 4 vCPUs (Intel Xeon Platinum 8124M).", "Our DFT code, r²SCAN+rVV10+SOC single point with band energies (11 atoms, 25 k-points, with a search for the band edges over many further k-points): 13 s on 16 vCPUs (AMD EPYC).", "Together these used 20 vCPU-minutes and 3 s of an H100."]}}